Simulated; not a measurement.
{"formula": "LaAg2GaSn", "space_group": "P4/nmm", "property": "orbital make-up of the electronic states", "method": {"name": "r²SCAN, with Löwdin's projections of the states", "program": "our DFT code", "known_error": "In our tests on 61 crystals, our DFT code and VASP agreed within 0.05 eV on a centre and 1 point on a share nine times in ten, but another choice of orbitals often changes a share by 10 to 60% of itself, and typically moves a centre by 0.1 eV, or by 0.3 for an early metal's d and 0.7 for a metal's p."}, "notes": ["Our DFT code projects the states on free atoms' orbitals, made orthogonal by Löwdin's method, and our own script averages over energy, so counts and shares are approximate.", "A shell's centre is the mean energy of the middle 80% of its filled states, over all its element's atoms, and its marks are the means around their 10% and 90% points. Its count includes its share of the bonds, so a formally empty shell has one too.", "Energies are from the Fermi level, and states are counted down to −12 eV, or −17 for La 5d, Ga 4s, Ga 4p, Sn 5s and Sn 5p. A shell may have gaps between its marks, so its centre is a mean and needn't be a level. Weight in a distant band can pull a mark far out, and the centre too.", "Densities of states are of both spins, and are converged to about 5%, except beside narrow peaks and in dips. Those at the Fermi level are averaged over about 0.1 eV, so beside a steep edge they take in its tail.", "The rest of the states lies in shells that aren't named, such as most elements' outer s, or in no orbital, as between the atoms. Most metals' empty p shells aren't projected on, so their neighbours' counts and shares take in part of that weight.", "The d shell of La is wide enough to take in part of the neighbours' states, so its weight in the filled states and at the Fermi level can be too high.", "The f shell of La is empty in the free atom, so its count is mixed in from other states, and its weight in the filled states and at the Fermi level depends much on the projection.", "These states are calculated without spin–orbit coupling, which would split Sn 5p."], "values": {"filled_shells": {"La 5d": {"electrons_per_atom": 2.1, "centre_eV": -2.04, "lower_mark_eV": -6.7, "upper_mark_eV": -0.3}, "La 4f": {"electrons_per_atom": 0.1, "centre_eV": -1.42, "lower_mark_eV": -5.1, "upper_mark_eV": -0.2}, "Ag 4d": {"electrons_per_atom": 9.7, "centre_eV": -5.29, "lower_mark_eV": -6.1, "upper_mark_eV": -4.3}, "Ga 4s": {"electrons_per_atom": 1.3, "centre_eV": -6.34, "lower_mark_eV": -8.6, "upper_mark_eV": -2.1}, "Ga 4p": {"electrons_per_atom": 2.3, "centre_eV": -2.64, "lower_mark_eV": -6.6, "upper_mark_eV": -0.5}, "Sn 5s": {"electrons_per_atom": 1.5, "centre_eV": -7.62, "lower_mark_eV": -8.8, "upper_mark_eV": -2.8}, "Sn 5p": {"electrons_per_atom": 3.1, "centre_eV": -2.39, "lower_mark_eV": -5.6, "upper_mark_eV": -0.6}}, "states_at_the_fermi_level_per_eV_per_atom": 0.37, "mean_states_per_eV_per_atom_in_ranges_from_the_fermi_level": {"−1.5 to 0 eV": 0.55, "−0.3 to 0 eV": 0.39, "0 to 0.3 eV": 0.41, "0 to 1.5 eV": 0.35}, "shares_at_the_fermi_level_percent": {"La 5d": 36, "Sn 5p": 21, "Ga 4p": 20, "Ag 4d": 7, "La 4f": 5, "Ga 4s": 3, "Sn 5s": 2, "the rest": 7}, "states_at_the_fermi_level_per_eV_per_atom_of_its_element": {"La 5d": 0.66, "La 4f": 0.099, "Ag 4d": 0.068, "Ga 4s": 0.05, "Ga 4p": 0.37, "Sn 5s": 0.03, "Sn 5p": 0.39}}, "structure": {"origin_choice": 2, "cell": {"a": 4.546, "c": 11.064}, "sites": [["La", "2c", 0.25, 0.25, 0.2614], ["Ag", "2a", 0.75, 0.25, 0], ["Ag", "2c", 0.25, 0.25, 0.6147], ["Ga", "2b", 0.75, 0.25, 0.5], ["Sn", "2c", 0.25, 0.25, 0.8556]], "relaxed_in": "r²SCAN", "starting_structure": "a calculated one from the Open Quantum Materials Database"}, "ground_state": {"method": "r²SCAN", "program": "our DFT code", "energy_above_hull_meV_per_atom": 49, "magnetic_order": "none"}, "notes_on_the_results": {"notes": ["Within 1.5 eV of the Fermi level the density of states, per eV and atom and averaged over about 0.1 eV, is highest (0.78) at −0.90 eV. It stays above half of that from −1.98 to −0.18 eV, which reaches beyond those 1.5 eV. Within 1.5 eV of the Fermi level it is lowest (0.17) at +1.15 eV."]}, "run_times": {"this_property": ["Our DFT code, r²SCAN single point with density of states (10 atoms, 256 k-points, 1,350-point k-mesh for the density of states): 30 s on 16 vCPUs (Intel Xeon)."]}}